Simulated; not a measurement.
{"formula": "ZrCrAs", "space_group": "P-62m", "property": "magnetic ground state among collinear orders", "method": {"name": "r²SCAN", "program": "dft", "known_error": "On metals of V to Ni other than oxides and halides in our tests, it told rightly whether a magnet has a net moment or is an antiferromagnet in 82 of 96, made strong magnets' net moments 14% too large on average, and gave moments to 13 of 22 that have no magnetic order. Its competing phases and elements may have used any of our builds. Put on one zero, their energies agreed within 0.13 meV per atom in nine of ten, but about one magnetic run in fifty ended in another state."}, "notes": ["The moments are spins alone, and a site's is that within a sphere whose radius is about 0.4 of its atom's shortest bond.", "A label such as As1 counts that element's sites, in the structure's order.", "The polarisation is averaged over about 0.1 eV.", "Moments that are too large can reverse the polarisation's sign, as they do in iron.", "r²SCAN puts the magnetic metals Cr, Fe and Co too low in energy beside many of their compounds, so one that has been made can seem unstable, most of all where that element is among its competing phases.", "In our tests r²SCAN made most magnetic metals' net moments too large, a few by over half. A weak moment can be several times too large, and even a large one may not be real.", "r²SCAN's large moments on Cr made several metals' volumes over 5% too large in our tests."], "caution": "Some of these results are doubtful; see the notes after them.", "values": {"magnetic_order": "ferromagnetic", "kind_of_order_is_decided_in_this_method": true, "net_moment_μB_per_formula_unit": 2.51, "magnetisation_T": 0.58, "site_moments_μB": {"Zr": -0.31, "Cr": 2.81, "As1": -0.07}, "spin_polarisation_at_fermi_level_percent": 66, "list_of_orders": [{"order": "parallel spins", "energy_meV_per_magnetic_atom": 0}, {"order": "spins opposed in 2/3 of the Cr–Cr pairs at 2.89 Å, none at 3.80 Å and 1/3 at 4.51 Å", "energy_meV_per_magnetic_atom": 47}, {"order": "spins opposed in none of the Cr–Cr pairs at 2.89 Å, half at 3.80 Å and none at 4.51 Å", "energy_meV_per_magnetic_atom": 102}, {"order": "spins opposed in 2/3 of the Cr–Cr pairs at 2.89 Å, none at 3.80 Å and 2/3 at 4.51 Å", "energy_meV_per_magnetic_atom": 104}]}, "structure": {"cell": {"a": 6.783, "c": 3.795}, "sites": [["Zr", "3f", 0.4124, 0, 0], ["Cr", "3g", 0.7536, 0, 0.5], ["As", "1a", 0, 0, 0], ["As", "2d", "1/3", "2/3", 0.5]], "relaxed_in": "r²SCAN", "starting_structure": "a guess, made by putting other elements into a known structure and scaling its cell"}, "ground_state": {"method": "r²SCAN", "program": "dft", "energy_above_hull_meV_per_atom": 141}, "notes_on_the_results": {"notes": ["By their coarse meshes of k-points, the list's energies can be several meV off.", "The opposed moments on Zr are too small to count in the order's name, and over 0.5 μB they would make it ferrimagnetic.", "This is the lowest state found from 17 collinear starts. The list's distances and energies, per Cr, are from rougher runs with fewer k-points, on the structure relaxed from parallel spins. With the two compared states relaxed and with the full k-points, the best other state lies 41 meV per Cr higher. The list leaves out further states, from +113 up."]}}